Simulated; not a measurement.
{"formula": "Y4GeCBi", "space_group": "Cmcm", "property": "relaxed structure and formation energy", "method": {"name": "r²SCAN", "program": "our DFT code", "known_error": "On alloys and other crystals with few anions or none in our tests, it missed measured formation enthalpies by 0.05 eV per atom and volumes by 1.5% on average. Its competing phases and elements may have used any of our builds. Put on one zero, their energies agreed within 0.13 meV per atom in nine of ten, but about one magnetic run in fifty ended in another state."}, "notes": ["A learned potential took the relaxation's first steps, and DFT finished it. No distortion of lower symmetry was looked for, except any that an order of spins or orbitals brings, so the crystal may be unstable against one.", "The values with spin–orbit coupling rest on a further run, with no atom moved. All the others leave it out. In our tests on six compounds, our DFT code and VASP differed by 0.01 eV per atom on average in the coupling's effect on the formation energy.", "The hull is built from a list of measured and predicted phases of these elements, in the same method. Most of those were relaxed by a learned potential and then loosely by DFT, which in a few left the potential's cell as it was.", "In our tests the cohesive energies of 22 transition metals missed by 0.4 eV per atom on average, and a compound carries its elements' errors in proportion.", "Without spin–orbit coupling, which lowers free atoms of Tl, Pb, Bi and Po, the cohesive energy is too high.", "The states at the Fermi level are averaged over about 0.1 eV.", "A label such as Y1 counts that element's sites, in the structure's order.", "Our list of phases has no other structure of this formula, so none was compared."], "structure": {"cell": {"a": 6.737, "b": 15.532, "c": 6.753}, "sites": [["Y", "4c", 0, 0.0827, 0.25], ["Y", "4c", 0, 0.4057, 0.25], ["Y", "8d", 0.25, 0.25, 0], ["Ge", "4c", 0, 0.8861, 0.25], ["C", "4c", 0, 0.2468, 0.25], ["Bi", "4c", 0, 0.6048, 0.25]], "relaxed_in": "r²SCAN", "before_relaxation": {"source": "a calculated one from the Alexandria database", "space_group": "Cmcm", "cell": {"a": 6.768, "b": 15.588, "c": 6.781}, "sites": [["Y", "4c", 0, 0.0836, 0.25], ["Y", "4c", 0, 0.4049, 0.25], ["Y", "8d", 0.25, 0.25, 0], ["Ge", "4c", 0, 0.8862, 0.25], ["C", "4c", 0, 0.246, 0.25], ["Bi", "4c", 0, 0.6043, 0.25]]}}, "values": {"formation_energy_eV_per_atom": -0.802, "energy_above_hull_meV_per_atom": 30, "cohesive_energy_eV_per_atom": 5.12, "band_gap_eV": 0.0, "states_at_fermi_level_per_eV_per_atom": 0.55, "unenhanced_sommerfeld_coefficient_mJ_per_K2_per_mol_of_atoms": 1.29, "density_g_per_cm3": 6.1, "volume_Å3_per_atom": 25.24, "magnetic_order": "none", "formation_energy_with_spin_orbit_eV_per_atom": -0.79, "band_gap_with_spin_orbit_eV": 0.0, "states_at_fermi_level_with_spin_orbit_per_eV_per_atom": 0.55, "dimensions_of_bonding": 3, "is_polar": false, "nearest_neighbours_Å": {"Y–C": 2.39, "Y–Ge": 3.05, "Y–Bi": 3.09}, "neighbours": {"Y1": "1 C at 2.55 Å, 3 Ge (1 at 3.05 and 2 at 3.41 Å), 2 Bi at 3.39 Å and 4 Y at 3.53 Å", "Y2": "1 C at 2.47 Å, 3 Bi (1 at 3.09 and 2 at 3.38 Å), 2 Ge at 3.38 Å and 4 Y at 3.40 Å", "Y3": "2 C at 2.39 Å (180° apart), 2 Ge at 3.19 Å, 2 Bi at 3.28 Å and 8 Y at 3.37 to 3.53 Å", "Ge": "9 Y at 3.05 to 3.41 Å", "C": "6 Y (4 at 2.39, 1 at 2.47 and 1 at 2.55 Å) [CY₆ octahedron]", "Bi": "9 Y at 3.09 to 3.39 Å"}, "lowest_mixture_of_other_formulas": [{"formula": "Y15Ge9C", "space_group": "P6_3mc", "share_of_atoms": 0.397, "formation_energy_eV_per_atom": -0.936, "structure_is_by_analogy": true}, {"formula": "YBi", "space_group": "Fm-3m", "share_of_atoms": 0.286, "formation_energy_eV_per_atom": -1.128, "structure_is_from": "the Materials Project"}, {"formula": "Y2C", "space_group": "R-3m", "share_of_atoms": 0.229, "formation_energy_eV_per_atom": -0.418, "structure_is_from": "the Materials Project"}, {"formula": "Y3C4", "space_group": "P4/mnc", "share_of_atoms": 0.089, "formation_energy_eV_per_atom": -0.475, "structure_is_from": "the Materials Project"}], "energy_above_that_mixture_meV_per_atom": 30}, "notes_on_the_results": {"notes": ["The formation energy is relative to hcp Y (ferromagnetic in r²SCAN, unlike the real metal; the moments lower that metal by about 40 meV per Y atom), diamond Ge, graphite and rhombohedral Bi.", "No lower state came from starting with parallel or opposed spins."]}, "run_times": {"relaxation_and_ground_state": ["The learned potential PET-MAD, first guess at the structure, which DFT may not use (14 atoms): 19 s on 4 vCPUs (AMD EPYC).", "Our DFT code, r²SCAN single point, 2 runs (14 atoms): 15 s (120 k-points, light settings) and 39 s (36 k-points, spin-polarised) on 4 vCPUs (AMD EPYC).", "Our DFT code, r²SCAN single point, 9 runs: from 9 s (14 atoms, 120 k-points, spin-polarised, light settings) to 34 s (28 atoms, 60 k-points, spin-polarised, light settings) on 16 vCPUs (AMD EPYC), summing to 2.4 min.", "Our DFT code, r²SCAN relaxation (14 atoms, 120 k-points, 6 steps): 14 s on 16 vCPUs (AMD EPYC).", "Our DFT code, r²SCAN single point with band energies (14 atoms, 144 k-points, bands at 133 k-points): 17 s on 16 vCPUs (AMD EPYC).", "Our DFT code, r²SCAN single point with density of states (14 atoms, 75 k-points, 600-point k-mesh for the density of states): 15 s on 16 vCPUs (AMD EPYC).", "Our DFT code, r²SCAN+SOC single point with density of states (14 atoms, 75 k-points, 600-point k-mesh for the density of states): 43 s on 16 vCPUs (AMD EPYC).", "Together these used 66 vCPU-minutes."]}}